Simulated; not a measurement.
{"material": "Tl(0001) on B-ended AlB₂(0001) (aluminium diboride structure)", "family": "metal films on borides", "design": {"metal": "Tl(0001)", "substrate": "AlB2(0001):B"}, "interface": "Tl(0001) on B-ended AlB₂(0001) (aluminium diboride structure)", "metal_structure": "hcp", "model": "A clean film on a clean face, at 0 K. It is strained to a common cell with at least six of its atoms to a layer, and never to a smaller one or a multiple of that, even where the two lattices match, so it usually meets the face at many different sites. The work of adhesion is the work to part them, or twice the metal's surface energy if that is less. The contact angle follows from it by the Young–Dupré equation.", "method": "r²SCAN+rVV10 with PAW at 450 eV, in the DFT code. The learned potential PET-MAD searched for the face's reconstruction and the film's placing, and DFT relaxed the lowest that it found, with the ceramic's lower half held and the film's outer layers rigid. There is no dipole correction. Each material's crystal and surface energy, and an insulator's band edges, were calculated once beforehand, and aren't among this design's timed runs.", "check_against_measurements": {"summary": "The work of adhesion was compared with published wetting, mostly read at second hand (Samsonov 1973, Passerone 2006 and 2007, and others). Nearly all is of liquid drops, whose works were divided by 0.78, the median ratio of the liquids' measured tensions to the calculated surface energies. On 18 pairs, changes were 1.21 J/m² off, against 1.36 for predicting none. All 18 were calculated to wet fully, though 13 were measured at over 90°, perhaps on oxidised faces. Each value is then twice the metal's surface energy, whatever the substrate. With one disputed pair, Cu on TiB₂, the method is no better than predicting no change. The height is unchecked. Those pairs are all on TiB₂, ZrB₂ and HfB₂, so the other borides are unchecked, as are films of Sb, Bi and compounds.", "properties": {"work of adhesion": {"bar": "missed, with an error in a change of 1.21 J/m² where at most 0.45 was allowed, and 55% of signs right where 80% were needed", "least_change_taken_as_resolved": "1.3 J/m²"}}}, "known_limit": "The work to part is the strained film's, while the metal's surface energy is the unstrained one. The contact angle, the cap on the work of adhesion and any interface energy therefore mix the two, and may be biased where the strain changes the film's area by over 5%, as it does in this cell. The size of that bias wasn't calculated.", "warnings": ["This face's ending names its highest atoms, or an ionic crystal's highest cation, which needn't make up its whole outer plane."], "work_of_adhesion_J_per_m2": 0.94, "work_to_part_J_per_m2": 1.45, "work_to_part_before_sides_relax_J_per_m2": 1.55, "work_to_part_by_PET_MAD_J_per_m2": 1.1, "given_back_as_sides_relax_J_per_m2": {"film": 0.09, "ceramic": 0.01}, "contact_angle_degrees": 0, "metal_surface_energy_J_per_m2": 0.47, "ceramic_surface_energy_mean_of_both_faces_J_per_m2": 1.58, "first_layer_above_highest_ceramic_atom_angstrom": 2.54, "first_layer_to_nearest_ceramic_atom": {"Tl–B": {"least_angstrom": 2.65, "mean_angstrom": 2.7, "film_atoms": 7, "film_atoms_near_the_least": 7, "near_means_within_angstrom": 0.35}, "Tl–Al": {"least_angstrom": 3.84, "mean_angstrom": 4.14, "film_atoms": 7, "film_atoms_near_the_least": 3, "near_means_within_angstrom": 0.35}}, "in_the_top_angstrom_of_a_cell_of_the_bare_face": "2 B", "area_angstrom2": 69.8, "film_principal_strains": [-0.0271, -0.0271], "angle_as_laid_between_film_shortest_in_plane_bond_and_face_shortest_repeat_degrees": 19.1, "k_mesh": [3, 3, 1], "crystals": ["AlB₂ is indexed in P6/mmm, with a = 2.994 Å, c = 3.259 Å, as DFT relaxed it. It started from the Materials Project's entry mp-944, which PET-MAD relaxed first."], "structure_relaxed_by_PET_MAD": {"cell_angstrom": [[8.981, 0.0, 0.0], [4.49, 7.777, 0.0], [0.0, 0.0, 30.691]], "elements": ["B", "B", "B", "B", "B", "B", "B", "B", "B", "B", "B", "B", "B", "B", "B", "B", "B", "B", "Al", "Al", "Al", "Al", "Al", "Al", "Al", "Al", "Al", "B", "B", "B", "B", "B", "B", "B", "B", "B", "B", "B", "B", "B", "B", "B", "B", "B", "B", "Al", "Al", "Al", "Al", "Al", "Al", "Al", "Al", "Al", "B", "B", "B", "B", "B", "B", "B", "B", "B", "B", "B", "B", "B", "B", "B", "B", "B", "B", "Al", "Al", "Al", "Al", "Al", "Al", "Al", "Al", "Al", "Tl", "Tl", "Tl", "Tl", "Tl", "Tl", "Tl", "Tl", "Tl", "Tl", "Tl", "Tl", "Tl", "Tl", "Tl", "Tl", "Tl", "Tl", "Tl", "Tl", "Tl", "Tl", "Tl", "Tl", "Tl", "Tl", "Tl", "Tl"], "positions_angstrom": [[5.986, 6.909, 13.737], [2.994, 1.721, 13.735], [4.492, 4.316, 13.731], [8.977, 6.906, 13.735], [5.986, 1.724, 13.721], [7.483, 4.312, 13.721], [11.97, 6.909, 13.732], [8.977, 1.721, 13.721], [10.475, 4.311, 13.732], [4.488, 6.041, 13.722], [1.498, 0.858, 13.737], [2.991, 3.451, 13.722], [7.482, 6.044, 13.736], [4.49, 0.855, 13.734], [5.983, 3.448, 13.732], [10.478, 6.042, 13.722], [7.486, 0.854, 13.73], [8.98, 3.452, 13.73], [0.002, -0.008, 12.227], [1.493, 2.583, 12.226], [2.992, 5.181, 12.225], [2.992, -0.003, 12.215], [4.483, 2.588, 12.226], [5.99, 5.183, 12.228], [5.982, -0.001, 12.227], [7.482, 2.588, 12.224], [8.98, 5.186, 12.228], [5.991, 6.908, 10.515], [2.998, 1.724, 10.514], [4.494, 4.316, 10.515], [8.985, 6.908, 10.515], [5.992, 1.724, 10.516], [7.488, 4.316, 10.516], [11.978, 6.909, 10.515], [8.984, 1.724, 10.516], [10.481, 4.316, 10.514], [4.495, 6.044, 10.515], [1.501, 0.86, 10.514], [2.998, 3.452, 10.515], [7.489, 6.044, 10.515], [4.496, 0.86, 10.514], [5.992, 3.452, 10.514], [10.483, 6.044, 10.516], [7.489, 0.859, 10.514], [8.985, 3.452, 10.514], [0.0, 0.0, 8.888], [1.497, 2.592, 8.888], [2.994, 5.185, 8.888], [2.994, 0.0, 8.888], [4.49, 2.592, 8.888], [5.987, 5.185, 8.888], [5.987, 0.0, 8.888], [7.484, 2.592, 8.888], [8.981, 5.185, 8.888], [5.989, 6.913, 7.261], [2.995, 1.728, 7.261], [4.492, 4.321, 7.261], [8.982, 6.913, 7.261], [5.989, 1.728, 7.261], [7.486, 4.321, 7.261], [11.976, 6.913, 7.261], [8.982, 1.728, 7.261], [10.479, 4.321, 7.261], [4.492, 6.05, 7.26], [1.499, 0.865, 7.26], [2.996, 3.457, 7.26], [7.486, 6.05, 7.26], [4.492, 0.865, 7.26], [5.989, 3.457, 7.26], [10.479, 6.05, 7.26], [7.486, 0.865, 7.26], [8.983, 3.457, 7.26], [4.5, 7.772, 5.5], [1.507, 2.587, 5.5], [3.004, 5.18, 5.5], [7.494, 7.772, 5.5], [4.5, 2.587, 5.5], [5.997, 5.18, 5.5], [10.487, 7.772, 5.5], [7.494, 2.587, 5.5], [8.991, 5.18, 5.5], [13.947, 10.044, 16.268], [17.158, 11.151, 16.279], [17.801, 14.485, 16.272], [20.366, 12.26, 16.282], [16.513, 7.813, 16.082], [23.576, 13.374, 16.292], [19.724, 8.93, 16.285], [12.675, 8.605, 19.573], [15.88, 9.717, 19.56], [16.522, 13.05, 19.557], [19.089, 10.825, 19.576], [19.731, 14.16, 19.564], [22.294, 11.938, 19.574], [18.444, 7.495, 19.56], [13.962, 10.064, 22.432], [17.17, 11.175, 22.432], [17.811, 14.508, 22.432], [20.377, 12.286, 22.432], [16.528, 7.841, 22.432], [23.584, 13.397, 22.432], [19.735, 8.952, 22.432], [12.679, 8.582, 25.191], [15.887, 9.693, 25.191], [16.528, 13.026, 25.191], [19.094, 10.804, 25.191], [19.735, 14.137, 25.191], [22.301, 11.915, 25.191], [18.452, 7.471, 25.191]]}, "structure_relaxed_by_DFT": {"cell_angstrom": [[8.981, 0.0, 0.0], [4.49, 7.777, 0.0], [0.0, 0.0, 30.691]], "elements": ["B", "B", "B", "B", "B", "B", "B", "B", "B", "B", "B", "B", "B", "B", "B", "B", "B", "B", "Al", "Al", "Al", "Al", "Al", "Al", "Al", "Al", "Al", "B", "B", "B", "B", "B", "B", "B", "B", "B", "B", "B", "B", "B", "B", "B", "B", "B", "B", "Al", "Al", "Al", "Al", "Al", "Al", "Al", "Al", "Al", "B", "B", "B", "B", "B", "B", "B", "B", "B", "B", "B", "B", "B", "B", "B", "B", "B", "B", "Al", "Al", "Al", "Al", "Al", "Al", "Al", "Al", "Al", "Tl", "Tl", "Tl", "Tl", "Tl", "Tl", "Tl", "Tl", "Tl", "Tl", "Tl", "Tl", "Tl", "Tl", "Tl", "Tl", "Tl", "Tl", "Tl", "Tl", "Tl", "Tl", "Tl", "Tl", "Tl", "Tl", "Tl", "Tl"], "positions_angstrom": [[5.989, 6.91, 13.692], [2.99, 1.724, 13.69], [4.491, 4.316, 13.698], [8.978, 6.914, 13.692], [5.985, 1.728, 13.689], [7.483, 4.318, 13.689], [11.974, 6.913, 13.7], [8.978, 1.724, 13.689], [10.472, 4.317, 13.7], [4.49, 6.046, 13.692], [1.496, 0.86, 13.696], [2.99, 3.453, 13.692], [7.483, 6.049, 13.696], [4.487, 0.862, 13.694], [5.985, 3.455, 13.692], [10.476, 6.048, 13.693], [7.482, 0.86, 13.692], [8.98, 3.454, 13.692], [-0.002, -0.007, 12.236], [1.49, 2.589, 12.235], [2.991, 5.182, 12.246], [2.992, -0.002, 12.218], [4.485, 2.593, 12.236], [5.989, 5.18, 12.236], [5.987, 0.002, 12.237], [7.482, 2.59, 12.239], [8.982, 5.184, 12.238], [5.985, 6.913, 10.511], [2.994, 1.728, 10.51], [4.489, 4.321, 10.512], [8.98, 6.911, 10.511], [5.987, 1.727, 10.505], [7.482, 4.319, 10.505], [11.972, 6.912, 10.513], [8.98, 1.728, 10.505], [10.477, 4.32, 10.513], [4.489, 6.048, 10.508], [1.495, 0.864, 10.51], [2.993, 3.456, 10.508], [7.482, 6.047, 10.51], [4.491, 0.863, 10.51], [5.987, 3.455, 10.511], [10.476, 6.048, 10.508], [7.483, 0.865, 10.51], [8.978, 3.456, 10.511], [0.0, 0.0, 8.888], [1.497, 2.592, 8.888], [2.994, 5.185, 8.888], [2.994, 0.0, 8.888], [4.49, 2.592, 8.888], [5.987, 5.185, 8.888], [5.987, 0.0, 8.888], [7.484, 2.592, 8.888], [8.981, 5.185, 8.888], [5.989, 6.913, 7.261], [2.995, 1.728, 7.261], [4.492, 4.321, 7.261], [8.982, 6.913, 7.261], [5.989, 1.728, 7.261], [7.486, 4.321, 7.261], [11.976, 6.913, 7.261], [8.982, 1.728, 7.261], [10.479, 4.321, 7.261], [4.492, 6.05, 7.26], [1.499, 0.865, 7.26], [2.996, 3.457, 7.26], [7.486, 6.05, 7.26], [4.492, 0.865, 7.26], [5.989, 3.457, 7.26], [10.479, 6.05, 7.26], [7.486, 0.865, 7.26], [8.983, 3.457, 7.26], [4.5, 7.772, 5.5], [1.507, 2.587, 5.5], [3.004, 5.18, 5.5], [7.494, 7.772, 5.5], [4.5, 2.587, 5.5], [5.997, 5.18, 5.5], [10.487, 7.772, 5.5], [7.494, 2.587, 5.5], [8.991, 5.18, 5.5], [13.942, 10.069, 16.257], [17.162, 11.177, 16.273], [17.785, 14.492, 16.265], [20.36, 12.259, 16.271], [16.517, 7.825, 16.055], [23.584, 13.379, 16.285], [19.74, 8.943, 16.276], [12.663, 8.573, 19.233], [15.881, 9.683, 19.203], [16.526, 13.026, 19.18], [19.092, 10.82, 19.242], [19.745, 14.147, 19.205], [22.309, 11.906, 19.235], [18.436, 7.479, 19.203], [13.958, 10.067, 21.982], [17.166, 11.178, 21.982], [17.807, 14.512, 21.982], [20.373, 12.29, 21.982], [16.524, 7.845, 21.982], [23.58, 13.401, 21.982], [19.731, 8.956, 21.982], [12.675, 8.586, 24.741], [15.882, 9.697, 24.741], [16.524, 13.03, 24.741], [19.09, 10.808, 24.741], [19.731, 14.141, 24.741], [22.297, 11.919, 24.741], [18.448, 7.475, 24.741]]}, "work_of_adhesion_is_capped": "The calculated work to part is larger than the metal's own work of cohesion, so the work of adhesion is the latter. The work to part is the interface's, and a margin of under about 0.1 J/m² doesn't settle which would break first.", "run_times": ["search of a film's placings with PET-MAD (109 atoms): 74 s on 16 vCPUs (AMD EPYC).", "r²SCAN+rVV10 relaxation of a slab, 5 runs (28 to 109 atoms): 40 to 149 s each on 16 vCPUs (AMD EPYC)."]}